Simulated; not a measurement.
{"title": "CH₃F breaking its C–F bond, on bare diamond(100), with symmetric dimers (2×1)", "sort": "an etchant's dissociation", "process": "chemical etching, by neutral molecules or atoms in a vacuum, with no ions, light or solvent", "equation": "the surface + CH₃F(g) → CH₃ (on 1 C) + F (on 1 C)", "notation": "A star marks an atom that is bound to the rest of the solid, a dot a dangling bond, and (g) one molecule or atom in the gas.", "surface": "bare diamond(100), with symmetric dimers (2×1).", "molecules": ["CH₃F, fluoromethane"], "series": [{"series": "A molecule breaks one of its bonds on a bare surface (the surface: bare diamond(100), with symmetric dimers (2×1))", "what_changes": "the etchant", "here": "CH₃F"}, {"series": "A molecule breaks one of its bonds on a bare surface (the etchant: CH₃F)", "what_changes": "the surface and its site", "here": "bare diamond(100), with symmetric dimers (2×1)"}], "method": {"slab": "The slab was cut from the bulk crystal, with 8 atomic layers and a back of H-ended dimers. The lowest 3 layers and their H are held. For this record DFT relaxed all but the 64 held atoms of the slab's 144 (C₁₂₈H₁₆), in a periodic cell of 10.06 by 10.06 Å at 90° (1.01 nm²) that is 25 Å high.", "dft": "Plane-wave PAW DFT, with a cutoff of 570 eV (around which the plane waves fade out), a 2×2 mesh of k-points shifted from Γ by 0.5 and 0.5 of a step, Gaussian smearing of 0.01 eV and a dipole correction. Each gas is one molecule in a box, at the same cutoff. Structures were converged on r²SCAN+rVV10's own forces, to 0.03 eV/Å unless a doubt says otherwise, by our optimiser, in which a learned potential only chooses the next point. Each energy is then a single point with a search for lower electronic states, magnetic ones included. The values in HSE06-D3(BJ), rev-vdW-DF2 and RPBE are such single points on r²SCAN+rVV10's structures, and not those methods' own minima or saddles. RPBE has no dispersion term, so can put a state that dispersion binds, as it does a large adsorbed molecule, far too high.", "search": "Paths were searched with the potential PET-MAD (PET-MAD-S 1.6, learned from r²SCAN without spin), with D3(BJ) added. From 5 choices of reacting atoms it relaxed 104 poses with the bonds half made, tried to climb from 18 of them to saddles, and drove the bonds from 10 other starts, and found 16 paths, repeats included. The choices were of these sorts: with only F drawn to C; with F drawn to C and C to C. 2 of the lowest paths were then tried in DFT. Those counts are of one of this case's two tries. Each saddle has a negative curvature in DFT, and was followed down on both sides. A lower path, or another reaction altogether, may exist. Any barrier between the gas and the path's start wasn't searched for in DFT. Beside those counts, a second search from 40 new starts, with another learned potential, offered DFT no further path. The lowest product was sought from poses of the whole gas, and then by 494 relaxations in another learned potential, with the fragments set down at random sites or as in like cases' products. DFT relaxed 3 of the forms that those searches gave. The times that are listed leave out those searches' runs on the potentials. ", "zero_point_terms": "They are harmonic, from the vibrations of 11 atoms at and around the reacting bonds, with all the others held."}, "known_errors": ["This sort of step hasn't been checked against measurements. Where 17 saddles from the same search were set against experiments, mostly for small molecules on silicon and metals, r²SCAN+rVV10's energy from the gas was off by 0.38 eV on average (70% of their mean size), and too low in 16.", "In a random 44 steps with a whole barrier, a harder search from another seed moved that by a mean 0.04 eV (3%), and lowered no highest saddle by over 0.05 eV, but in two it found only a barrier 0.3 or 0.5 eV (5 or 48%) higher. Of eight with a partial or stray path, it lowered one by 1.05 eV (75% of those barriers' mean). Of 11 with no barrier, it gave a saddle in one. ", "Energies are electronic ones, extrapolated to no smearing, with no zero-point, thermal or entropy terms and no spin–orbit coupling. They hold for this slab and coverage, and the slab's size wasn't varied for this case.", "The usual search tries only some starts, at nearby pairs of sites, so for a dissociation it can miss a much easier route, such as an attack from another side or by a farther atom."], "doubts": ["Some of these results are doubtful; see the notes after them."], "reacting_bonds": {"mechanism_searched": "One C–F bond parts. The halves were drawn towards open atoms of the surface, but are free to end anywhere, or to part further.", "site_and_mechanism": "with F drawn to C and C to C", "bonds_to_break": ["F149–C145"], "pairs_that_the_search_drew_together": ["C113–F149", "C116–C145"]}, "outcome": "One saddle was found on the path. ", "values": [{"quantity": "barrier", "definition": "The energy of the saddle less that of the path's start.", "eV": {"r²SCAN+rVV10": 1.41, "HSE06-D3(BJ)": 1.61, "rev-vdW-DF2": 1.32, "RPBE": 1.55}, "agreement": "The slab's 3 methods with dispersion span 0.29 eV, or 21% of r²SCAN+rVV10's value.", "zero_point_term_to_add_eV": {"r²SCAN+rVV10": -0.05}}, {"quantity": "saddle's energy from the gas", "definition": "The energy of the saddle less that of the reactants apart. It's negative where the saddle lies below the gas's level.", "eV": {"r²SCAN+rVV10": 1.18, "HSE06-D3(BJ)": 1.43, "rev-vdW-DF2": 1.11, "RPBE": 1.64}, "agreement": "The slab's 3 methods with dispersion agree on the sign, and span 0.32 eV, or 27% of r²SCAN+rVV10's value. RPBE, without dispersion, has the same sign as r²SCAN+rVV10.", "zero_point_term_to_add_eV": {"r²SCAN+rVV10": -0.03}}, {"quantity": "reverse barrier", "definition": "The energy of the saddle less that of the path's end.", "eV": {"r²SCAN+rVV10": 5.18, "HSE06-D3(BJ)": 5.47, "rev-vdW-DF2": 4.87, "RPBE": 4.71}, "agreement": "The slab's 3 methods with dispersion span 0.60 eV, or 12% of r²SCAN+rVV10's value.", "zero_point_term_to_add_eV": {"r²SCAN+rVV10": -0.15}}, {"quantity": "largest rise", "definition": "Each method's own largest rise from one state to a later one, between the reactants and the products, among the states that it calculated. In r²SCAN+rVV10 it's from the path's start to the saddle.", "eV": {"r²SCAN+rVV10": 1.41, "HSE06-D3(BJ)": 1.61, "rev-vdW-DF2": 1.32, "RPBE": 1.64}, "agreement": "The slab's 3 methods with dispersion span 0.29 eV, or 21% of r²SCAN+rVV10's value.", "zero_point_term_to_add_eV": {"r²SCAN+rVV10": -0.05}}, {"quantity": "adsorption energy", "definition": "The energy of the path's start less that of the reactants apart. It's negative where the gas binds, before it reacts. Only places near the reacting sites were searched.", "eV": {"r²SCAN+rVV10": -0.23, "HSE06-D3(BJ)": -0.18, "rev-vdW-DF2": -0.2, "RPBE": 0.09}, "agreement": "The slab's 3 methods with dispersion agree on the sign, and span 0.05 eV, or 22% of r²SCAN+rVV10's value. RPBE, without dispersion, has the opposite sign to r²SCAN+rVV10.", "zero_point_term_to_add_eV": {"r²SCAN+rVV10": 0.02}}, {"quantity": "reaction energy", "definition": "The energy of the path's end less that of the reactants apart. It's negative where the step releases energy. The product is the minimum in which this path ends, and may not be the lowest.", "eV": {"r²SCAN+rVV10": -4.0, "HSE06-D3(BJ)": -4.03, "rev-vdW-DF2": -3.76, "RPBE": -3.07}, "agreement": "The slab's 3 methods with dispersion agree on the sign, and span 0.27 eV, or 7% of r²SCAN+rVV10's value. RPBE, without dispersion, has the same sign as r²SCAN+rVV10.", "zero_point_term_to_add_eV": {"r²SCAN+rVV10": 0.11}}], "rate_constants": {"about": "log₁₀ of rates in s⁻¹ over one saddle at one site, by harmonic transition-state theory. Each takes its method's energies, and r²SCAN+rVV10's quantum vibrations of the atoms that the zero-point terms cover, with those under 50 cm⁻¹ raised to that. The spread is that of the methods with dispersion. It isn't the whole error, since tunnelling, other paths, anharmonic motion and the other atoms' entropy are left out. None is given where a barrier is too low for the theory, or from a molecule that the method binds by under 3kT. They haven't been checked against measurements, and aren't rates of growth or etching.", "tables": [{"of": "From the gas over the saddle. It's for a free site and an ideal gas at 1 Torr, and holds while adsorbed molecules mostly desorb again. None is given where they would mostly fill the site.", "rates": [{"celsius": 25, "log10_per_second": {"r²SCAN+rVV10": -17.5, "HSE06-D3(BJ)": -21.7, "rev-vdW-DF2": -16.3, "RPBE": -25.3}, "spread_in_decades": 5.4}, {"celsius": 250, "log10_per_second": {"r²SCAN+rVV10": -8.8, "HSE06-D3(BJ)": -11.3, "rev-vdW-DF2": -8.2, "RPBE": -13.3}, "spread_in_decades": 3.1}, {"celsius": 600, "log10_per_second": {"r²SCAN+rVV10": -4.0, "HSE06-D3(BJ)": -5.4, "rev-vdW-DF2": -3.6, "RPBE": -6.6}, "spread_in_decades": 1.8}]}, {"of": "From the path's start over the saddle. The molecule can desorb instead, so this doesn't rank gases by how readily they react.", "rates": [{"celsius": 25, "log10_per_second": {"r²SCAN+rVV10": -11.8, "HSE06-D3(BJ)": -15.3, "rev-vdW-DF2": -10.3, "RPBE": null}, "spread_in_decades": 5.0}, {"celsius": 250, "log10_per_second": {"r²SCAN+rVV10": -2.0, "HSE06-D3(BJ)": -4.0, "rev-vdW-DF2": -1.1, "RPBE": null}, "spread_in_decades": 2.9}]}, {"of": "Backwards from the path's end over the saddle.", "rates": [{"celsius": 25, "log10_per_second": {"r²SCAN+rVV10": -71.4, "HSE06-D3(BJ)": -76.2, "rev-vdW-DF2": -66.2, "RPBE": -63.4}, "spread_in_decades": 10.0}, {"celsius": 250, "log10_per_second": {"r²SCAN+rVV10": -34.3, "HSE06-D3(BJ)": -37.1, "rev-vdW-DF2": -31.4, "RPBE": -29.8}, "spread_in_decades": 5.7}, {"celsius": 600, "log10_per_second": {"r²SCAN+rVV10": -14.5, "HSE06-D3(BJ)": -16.2, "rev-vdW-DF2": -12.8, "RPBE": -11.8}, "spread_in_decades": 3.4}]}]}, "notes": ["A separate search over sites and conformers found no product of this equation alone that lies more than 0.05 eV below this path's.", "In rev-vdW-DF2 the atoms' moments differ much from r²SCAN+rVV10's in the surface before the step, the path's start, the saddle and the path's end.", "In RPBE the atoms' moments differ much from r²SCAN+rVV10's in the surface before the step, the path's start, the saddle and the path's end."], "states": {"about": "All of these are r²SCAN+rVV10's, unless a key names another method. An atom's number is its place in the cell, and a bonded neighbour is any atom within about 1.3 times the sum of the covalent radii, which at a saddle can be a mere contact. Energies count from the surface before the step, with any arriving gas far away. An imaginary wavenumber is from DFT's curvature along a direction that the optimiser's model gave, so its size is a lower limit. Stiff vibrations are the harmonic ones above 1300 cm⁻¹, of the atoms around the reacting bonds alone. Atoms' moments are Hirshfeld's. A slab's gap and edges are those of the whole thin slab at its k-points, surface states and underside included, so they aren't the material's own. Those points omit Γ, so they can overstate even the slab's gap, and serve only to compare states. Where a molecule has no bound empty level, its LUMO is a state of its box. The dipole is the whole cell's, and is positive where its positive end is on top.", "in_order": [{"state": "the surface before the step", "is": "a minimum", "bonded_neighbours_Å": {"C113": "C116 1.40, C102 1.51, C98 1.51", "C116": "C113 1.40, C101 1.51, C97 1.51"}, "bader_charges_e": {"C113": -0.04, "C116": -0.04}, "moments_muB": {"cell": 0.0, "C115": -0.27, "C114": 0.27, "C123": -0.27, "C124": 0.27}, "gap_eV": {"r²SCAN+rVV10": 2.01, "HSE06-D3(BJ)": 2.7}, "band_edges_from_the_vacuum_eV": {"r²SCAN+rVV10": {"highest_filled": -6.03, "lowest_empty": -4.02}, "HSE06-D3(BJ)": {"highest_filled": -6.42, "lowest_empty": -3.72}}, "dipole_e_Å": -1.47}, {"state": "the arriving gas", "is": "a molecule of CH₃F", "lengths_Å": {"F149–C145": 1.39}, "stiff_vibrations_per_cm": [1481, 1491, 1491, 3025, 3110, 3112], "bonded_neighbours_Å": {"C145": "H147 1.09, H148 1.09, H146 1.09, F149 1.39", "F149": "C145 1.39"}, "bader_charges_e": {"C145": 0.62, "F149": -0.67}, "homo_lumo_gap_eV": {"r²SCAN+rVV10": 8.36, "HSE06-D3(BJ)": 9.09}}, {"state": "the path's start", "is": "a minimum", "energy_eV": -0.23, "lengths_Å": {"F149–C145": 1.4, "C113–F149": 2.83, "C116–C145": 3.93}, "stiff_vibrations_per_cm": [1472, 1483, 1483, 3023, 3117, 3120], "bonded_neighbours_Å": {"C113": "C116 1.39, C98 1.50, C102 1.50", "C116": "C113 1.39, C97 1.51, C101 1.51", "C145": "H148 1.09, H146 1.09, H147 1.09, F149 1.40", "F149": "C145 1.40"}, "bader_charges_e": {"C113": -0.01, "C116": -0.05, "C145": 0.59, "F149": -0.68, "sum over the atoms from the gas": -0.02}, "moments_muB": {"cell": 0.0, "C127": 0.27, "C126": -0.27, "C118": -0.27, "C119": 0.27}, "gap_eV": {"r²SCAN+rVV10": 1.93, "HSE06-D3(BJ)": 2.63}, "dipole_e_Å": -1.18}, {"state": "the saddle", "is": "a saddle", "energy_eV": 1.18, "lengths_Å": {"F149–C145": 1.78, "C113–F149": 1.56, "C116–C145": 2.83}, "imaginary_wavenumber_per_cm": 883, "stiff_vibrations_per_cm": [1405, 1413, 3106, 3273, 3297], "bonded_neighbours_Å": {"C113": "C116 1.50, C102 1.52, C98 1.52, F149 1.56", "C116": "C113 1.50, C97 1.52, C101 1.52", "C145": "H146 1.08, H147 1.08, H148 1.08, F149 1.78", "F149": "C113 1.56, C145 1.78"}, "bader_charges_e": {"C113": 0.27, "C116": -0.09, "C145": 0.16, "F149": -0.54, "sum over the atoms from the gas": -0.08}, "moments_muB": {"cell": 0.0, "C121": -0.27, "C124": 0.27, "C115": -0.26, "C114": 0.26}, "gap_eV": {"r²SCAN+rVV10": 1.15, "HSE06-D3(BJ)": 1.9}, "dipole_e_Å": -0.96}, {"state": "the path's end", "is": "a minimum", "energy_eV": -4.0, "lengths_Å": {"F149–C145": 2.75, "C113–F149": 1.38, "C116–C145": 1.51}, "stiff_vibrations_per_cm": [1402, 1478, 1479, 3024, 3099, 3120], "bonded_neighbours_Å": {"C113": "F149 1.38, C98 1.52, C102 1.52, C116 1.62", "C116": "C145 1.51, C101 1.54, C97 1.54, C113 1.62", "C145": "H148 1.09, H147 1.09, H146 1.09, C116 1.51", "F149": "C113 1.38"}, "bader_charges_e": {"C113": 0.6, "C116": 0.04, "C145": 0.03, "F149": -0.68, "sum over the atoms from the gas": -0.58}, "moments_muB": {"cell": 0.0, "C121": -0.28, "C124": 0.28, "C118": -0.27, "C119": 0.27}, "gap_eV": {"r²SCAN+rVV10": 2.02, "HSE06-D3(BJ)": 2.71}, "dipole_e_Å": -1.37}]}, "structures": {"about": "Positions in Å of the reacting groups and the atoms that hold them, with the vacuum along +z. The minima and saddles are r²SCAN+rVV10's. The slab is periodic in its plane, so two bonded atoms may be printed a cell apart.", "the path's start": "C97 6.29 6.40 12.32; C98 6.29 8.74 12.35; C101 8.81 6.40 12.32; C102 8.80 8.74 12.35; C113 7.55 8.25 13.02; C116 7.55 6.87 13.01; C145 7.53 9.16 16.20; H146 8.41 8.53 16.11; H147 6.62 8.57 16.11; H148 7.54 9.71 17.15; F149 7.55 10.09 15.16", "the saddle": "C97 6.31 6.40 12.33; C98 6.30 8.74 12.34; C101 8.78 6.40 12.33; C102 8.80 8.74 12.34; C113 7.55 8.29 13.07; C116 7.55 6.79 13.12; C145 7.52 7.69 15.80; H146 8.42 7.11 15.65; H147 6.59 7.17 15.65; H148 7.55 8.50 16.51; F149 7.55 8.91 14.50", "the path's end": "C97 6.31 6.41 12.32; C98 6.30 8.74 12.33; C101 8.79 6.41 12.32; C102 8.79 8.74 12.33; C113 7.55 8.38 13.13; C116 7.55 6.75 13.17; C145 7.55 6.20 14.58; H146 7.58 5.11 14.57; H147 6.65 6.51 15.11; H148 8.42 6.56 15.13; F149 7.55 8.95 14.38"}, "notes_on_the_results": {"doubts": ["In r²SCAN+rVV10 this slab is slightly lower with weak magnetic moments, which may be an artefact of the functional.", "The program warned of the electronic state or energy of the saddle (unconfirmed state)."]}, "run_times": ["search for the step's paths with the learned potential PET-MAD and D3(BJ), 2 runs (149 atoms): 3,103 to 6,480 s each on 16 vCPUs (AMD EPYC).", "starts for a second search with the learned potential PET-MAD and D3(BJ), 2 runs (149 atoms): 425 to 449 s each on 8 vCPUs (AMD EPYC).", "searches for saddles and their ends with a learned potential, and not DFT, 2 runs (149 atoms): 60 to 80 s each on one shared H100.", "r²SCAN+rVV10 relaxation, with the learned potential PET-MAD choosing the steps, 11 runs (144 to 149 atoms): 77 to 885 s each on 16 vCPUs (AMD EPYC, AMD EPYC 9755, Intel Xeon, Intel Xeon 6975P-C).", "r²SCAN+rVV10 single point, with a search for lower electronic states, 21 runs (144 to 149 atoms): 670 to 1,810 s each on 16 vCPUs (AMD EPYC 9755, Intel Xeon, Intel Xeon 6975P-C, Intel Xeon Platinum 8488C).", "r²SCAN+rVV10 relaxation of a molecule in the DFT code, with the learned potential PET-MAD choosing the steps (5 atoms): 12 s on 8 vCPUs (AMD EPYC).", "r²SCAN+rVV10 single point of a molecule in the DFT code, with a search for lower electronic states (5 atoms): 22 s on 8 vCPUs (AMD EPYC).", "r²SCAN+rVV10 search for saddles and their ends in the DFT code, with the learned potential PET-MAD choosing the steps, 4 runs (149 atoms): 24,128 to 30,113 s each on 16 vCPUs (AMD EPYC, Intel Xeon).", "rev-vdW-DF2 single point of a molecule in the DFT code, with a search for lower electronic states (5 atoms): 15 s on 8 vCPUs (AMD EPYC).", "RPBE single point of a molecule in the DFT code, with a search for lower electronic states (5 atoms): 9 s on 8 vCPUs (AMD EPYC).", "HSE06-D3(BJ) single point of a molecule in the DFT code, with a search for lower electronic states (5 atoms): 16 s on 8 vCPUs (AMD EPYC).", "ωB97M-V single point of a molecule in the DFT code, with a search for lower electronic states (5 atoms): 39 s on 8 vCPUs (AMD EPYC).", "rev-vdW-DF2 single point, with a search for lower electronic states (144 atoms): 216 s on 16 vCPUs (Intel Xeon).", "RPBE single point, with a search for lower electronic states (144 atoms): 264 s on 16 vCPUs (Intel Xeon).", "HSE06-D3(BJ) single point, with a search for lower electronic states (144 atoms): 29 s on one H100.", "ωB97M-V single point, with a search for lower electronic states (144 atoms): 57 s on one H100.", "rev-vdW-DF2 single points on 3 structures in the DFT code, with a search for lower electronic states, 2 runs (149 atoms): 660 to 1,110 s each on 16 vCPUs (Intel Xeon).", "RPBE single points on 3 structures in the DFT code, with a search for lower electronic states, 2 runs (149 atoms): 592 to 650 s each on 16 vCPUs (Intel Xeon).", "HSE06-D3(BJ) single points on 3 structures in the DFT code, with a search for lower electronic states, 2 runs (149 atoms): 121 to 132 s each on one H100.", "ωB97M-V single points on 3 structures in the DFT code, with a search for lower electronic states (149 atoms): 224 s on one H100.", "r²SCAN+rVV10 force constants by finite differences in the DFT code, 11 runs (144 to 149 atoms): 3,017 to 7,521 s each on 16 vCPUs (AMD EPYC, Intel Xeon, Intel Xeon 6975P-C, Intel Xeon Platinum 8488C).", "r²SCAN+rVV10 force constants by finite differences in the DFT code (5 atoms): 70 s on 8 vCPUs (AMD EPYC).", "rev-vdW-DF2 single points on 4 structures in the DFT code, with a search for lower electronic states (149 atoms): 940 s on 16 vCPUs (Intel Xeon 6975P-C).", "RPBE single points on 4 structures in the DFT code, with a search for lower electronic states (149 atoms): 970 s on 16 vCPUs (Intel Xeon 6975P-C).", "HSE06-D3(BJ) single points on 4 structures in the DFT code, with a search for lower electronic states (149 atoms): 150 s on one H100.", "r²SCAN+rVV10 search for a saddle and its ends in the DFT code, with the learned potential PET-MAD choosing the steps (149 atoms): 4,355 s on 16 vCPUs (Intel Xeon)."]}